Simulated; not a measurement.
{"material": "amorphous SiO₂/largely crystalline HfO₂ with an oxide layer of 75% Ti and 25% Mo", "family": "dipole layers between amorphous silica and largely crystalline hafnia", "design": {"dopant": "Ti", "codopant": "Mo", "share": 25}, "added_cations_1e14_per_cm2": {"Mo": 1.81, "Ti": 5.44}, "method": "Learned potentials made this structure. NEP89 quenched the two films, and PET-MAD relaxed them, and then, with every mass set to 25 u, melted the middle of the stack at 5000 K, held it at 3200 K for 4.5 ps, cooled it to 1400 K in 9 ps and then to 100 K, and relaxed it. r²SCAN at 500 eV (PAW, Γ point, dipole correction) then relaxed it for up to 12 steps, towards 0.12 eV/Å. Atoms tagged 0 stayed where the potentials put them, and those tagged 2 moved as one body. The undoped stacks' and crystalline oxides' values were calculated beforehand in the DFT code, with the same PAW files. A threshold shift is the vacuum step of a blank, which is the same stack with a layer of HfO₂, less this stack's.", "check_against_measurements": "This method missed its check: for six elements, differences between mean shifts were 0.32 V off, where 0.25 was allowed and predicting no change gives 0.44. That supports a large change's direction, and not its size. The other quantities are unchecked. No measured shift was compared for Mo. Measured with Ti alone, in other stacks: about +0.25 V for 1 nm of its oxide (Maeng et al., Applied Physics Letters 96, 082905, 2010).", "limits": "There is no silicon channel, gate metal or fixed charge, and the layer was put at the interface by hand. The potentials have no explicit long-range electrostatics. PET-MAD's energies favour large dipoles more than r²SCAN's do, so it probably exaggerates differences between layers. The slab's free faces can set its gap. The melt's height is fixed by an assumed volume for each oxide, which the added thickness mostly repeats.", "note": "This is one small glass. Its step scatters from glass to glass by 0.6 to 1.2 V, depending on the layer, so only the mean of many is a prediction. A state's shares are as the DFT code divides it among the atoms, and another division would give other shares.", "zero_of_the_shifts": "The blank only adds HfO₂ to HfO₂, which should shift nothing, yet its vacuum step lies 0.26 ± 0.05 V from that of the stack with no layer, for an unknown cause. So the zero of these shifts is unsure by about that much, and those from the blank were mostly more negative than the measured ones. This layer's mean shift is negative from the blank and positive from the stack with no layer, so the calculation doesn't show which way it moves a threshold.", "threshold_shift_of_all_cells_V": {"mean": -0.128, "standard_error": 0.061, "cells": 125, "mean_from_the_stack_with_no_layer": 0.131}, "r2SCAN": {"vacuum_step_hafnia_less_silica_eV": -0.622, "slab_gap_eV": 1.878, "highest_filled_state_shares": {"O": 0.95, "Si": 0.0, "Hf": 0.05, "Ti": 0.0, "Mo": 0.0}, "lowest_empty_state_shares": {"O": 0.36, "Si": 0.03, "Hf": 0.0, "Ti": 0.0, "Mo": 0.6}, "threshold_shift_V": -0.927, "largest_force_left_eV_per_angstrom": 0.399, "dopants": {"Mo": {"effective_coordination_number": 4.04, "oxygen_bond_angstrom": 1.807, "share_of_its_oxygens_on_Si": 0.44, "share_of_its_oxygens_on_Hf": 0.44}, "Ti": {"effective_coordination_number": 4.49, "oxygen_bond_angstrom": 1.859, "share_of_its_oxygens_on_Si": 0.09, "share_of_its_oxygens_on_Hf": 0.86}}, "Si_O_Si_bridges": 44, "oxygens_on_one_Si": 8, "O_O_bonds": 0}, "structure_from_the_learned_potentials": {"cell_angstrom": [10.5, 10.5, 30.0], "elements": "O O Si O O O O O O O Si O O O Si Si O O Si Si O O Si Si O O Si O Si Si O Si Si Si Si Si O Si Si O Si O Si O O O O O Si O O O O O O Si O O O O O O O Si O O Si O O O O O Hf O O Hf O O O O O Hf Hf Hf O Hf O O O O Hf O O O Hf O O Hf Hf O O O O O O O Hf O O O Hf Hf Hf O O O O O O O O Hf O O O Hf Hf Hf O Hf O Hf O O Hf O O O O Hf Hf Hf O O O Ti O O O O Ti Ti O Ti O O O Mo O O O O O Mo O Ti O O Ti O", "tags": "01011101001011010000100101111100011100000000010100001111011111011111100021121221221111222221221111221121121221112112212122112112122221121122122111111111111111111111111111", "positions_angstrom": [[8.918, 8.432, 8.638], [3.109, 10.018, 12.582], [9.775, 1.052, 7.405], [7.395, 9.421, 10.323], [9.67, 8.343, 11.301], [5.365, 0.122, 11.281], [4.837, 8.443, 8.236], [0.232, 6.456, 13.086], [6.283, 1.078, 8.852], [0.777, 1.049, 6.817], [4.483, 6.79, 13.126], [5.702, 6.305, 5.808], [0.901, 0.039, 10.988], [4.791, 6.391, 10.156], [7.134, 6.383, 6.68], [1.534, 10.332, 12.472], [3.78, 4.45, 5.553], [2.109, 9.531, 5.692], [1.842, 8.138, 6.534], [5.511, 2.351, 8.206], [10.272, 9.133, 16.136], [2.535, 3.349, 7.507], [4.111, 5.93, 6.204], [8.617, 5.138, 10.447], [6.579, 3.515, 7.984], [0.772, 9.091, 13.175], [0.347, 1.392, 10.294], [5.824, 5.805, 13.12], [10.136, 7.975, 12.828], [8.523, 8.235, 10.17], [4.159, 5.885, 7.828], [8.142, 3.76, 7.706], [2.794, 3.078, 9.076], [1.632, 2.645, 13.938], [3.862, 5.224, 10.879], [0.037, 4.892, 12.69], [8.94, 2.442, 7.105], [2.239, 0.499, 6.39], [9.228, 8.556, 7.048], [8.087, 7.658, 6.278], [5.133, 6.892, 8.671], [8.111, 5.044, 6.681], [3.501, 2.99, 6.242], [4.367, 2.756, 9.275], [4.866, 2.257, 6.732], [9.942, 2.244, 11.369], [2.849, 6.98, 5.885], [7.526, 4.455, 11.435], [3.508, 9.333, 8.566], [3.264, 0.193, 7.672], [6.653, 6.576, 8.222], [2.259, 8.384, 8.103], [8.105, 6.659, 10.309], [6.691, 3.107, 13.206], [1.452, 1.299, 13.095], [4.252, 9.495, 11.601], [0.204, 7.961, 6.59], [2.745, 4.499, 9.966], [7.515, 1.492, 11.129], [4.889, 4.085, 11.452], [4.871, 8.182, 12.33], [6.984, 6.584, 15.732], [8.663, 4.085, 9.217], [6.648, 0.375, 10.328], [3.484, 9.381, 10.162], [10.077, 5.017, 11.131], [6.172, 4.416, 12.365], [1.663, 2.157, 9.723], [1.359, 4.0, 13.034], [9.102, 10.183, 6.796], [2.8, 1.732, 5.46], [9.939, 0.973, 9.024], [10.276, 8.12, 24.114], [1.543, 10.278, 20.914], [5.03, 8.52, 16.925], [6.776, 2.872, 24.116], [7.539, 9.46, 16.128], [1.529, 4.165, 24.488], [3.276, 1.396, 22.726], [5.052, 8.195, 20.688], [10.274, 9.371, 22.53], [3.276, 2.87, 24.114], [10.207, 9.626, 20.3], [10.19, 4.148, 20.449], [6.565, 10.492, 18.67], [6.434, 5.126, 16.81], [8.526, 1.726, 24.54], [3.276, 6.647, 22.728], [6.777, 6.646, 22.728], [8.525, 9.415, 24.488], [8.526, 5.534, 23.015], [1.503, 4.979, 20.985], [10.277, 6.649, 22.724], [1.525, 1.724, 24.538], [3.277, 9.273, 20.218], [7.244, 5.14, 18.677], [9.188, 7.205, 17.611], [8.62, 1.708, 18.765], [3.276, 8.12, 24.115], [5.026, 1.724, 24.54], [6.779, 7.634, 19.04], [2.596, 4.506, 18.607], [10.276, 1.398, 22.728], [8.459, 5.39, 20.887], [1.587, 6.635, 16.67], [5.027, 6.974, 24.54], [3.512, 7.279, 16.55], [6.775, 9.37, 22.532], [10.275, 4.121, 22.534], [1.291, 0.937, 17.151], [6.803, 3.931, 20.329], [8.506, 7.834, 15.724], [6.778, 8.119, 24.115], [3.902, 2.326, 17.462], [8.7, 2.646, 16.965], [5.022, 4.165, 24.489], [8.523, 4.166, 24.49], [9.689, 0.026, 18.569], [6.776, 1.397, 22.728], [3.698, 10.387, 18.729], [8.528, 6.974, 24.54], [5.026, 0.284, 23.015], [0.091, 2.616, 19.186], [5.092, 0.15, 20.879], [3.276, 4.12, 22.53], [4.845, 1.474, 19.294], [6.82, 9.288, 20.362], [1.525, 0.285, 23.013], [4.795, 5.926, 17.543], [5.026, 5.535, 23.016], [5.025, 9.414, 24.488], [8.525, 0.286, 23.015], [6.776, 4.119, 22.532], [8.622, 1.278, 13.669], [3.284, 4.126, 20.406], [1.524, 9.415, 24.486], [2.823, 2.247, 19.837], [8.508, 2.868, 20.474], [3.276, 9.369, 22.531], [10.276, 2.87, 24.116], [1.889, 2.724, 18.08], [1.525, 5.535, 23.016], [1.525, 6.974, 24.54], [5.002, 5.466, 20.601], [10.145, 5.563, 19.046], [8.485, 6.652, 19.251], [9.427, 5.395, 15.84], [8.816, 8.111, 20.352], [0.605, 3.988, 16.964], [3.076, 2.711, 14.663], [6.024, 9.939, 16.891], [0.152, 5.815, 17.231], [6.63, 2.504, 18.816], [9.728, 3.532, 15.775], [0.422, 2.459, 14.989], [5.319, 0.718, 15.777], [2.471, 9.099, 16.433], [1.012, 9.684, 17.229], [5.745, 3.641, 15.754], [9.334, 3.973, 13.437], [8.443, 0.134, 20.843], [8.889, 8.074, 13.818], [1.074, 8.822, 18.867], [8.377, 2.432, 12.504], [3.347, 6.04, 12.193], [5.035, 6.882, 19.344], [3.396, 7.567, 18.97], [3.958, 6.972, 14.637], [4.526, 2.325, 15.755], [5.044, 2.977, 20.675]]}, "structure_after_r2SCAN": {"cell_angstrom": [10.5, 10.5, 30.0], "elements": "O O Si O O O O O O O Si O O O Si Si O O Si Si O O Si Si O O Si O Si Si O Si Si Si Si Si O Si Si O Si O Si O O O O O Si O O O O O O Si O O O O O O O Si O O Si O O O O O Hf O O Hf O O O O O Hf Hf Hf O Hf O O O O Hf O O O Hf O O Hf Hf O O O O O O O Hf O O O Hf Hf Hf O O O O O O O O Hf O O O Hf Hf Hf O Hf O Hf O O Hf O O O O Hf Hf Hf O O O Ti O O O O Ti Ti O Ti O O O Mo O O O O O Mo O Ti O O Ti O", "tags": "01011101001011010000100101111100011100000000010100001111011111011111100021121221221111222221221111221121121221112112212122112112122221121122122111111111111111111111111111", "positions_angstrom": [[8.918, 8.432, 8.638], [3.15, 10.362, 12.527], [9.775, 1.052, 7.405], [7.492, 9.523, 10.353], [9.78, 8.382, 11.237], [5.387, 0.149, 11.244], [4.837, 8.443, 8.236], [0.141, 6.57, 13.112], [6.283, 1.078, 8.852], [0.777, 1.049, 6.817], [4.348, 6.905, 13.123], [5.702, 6.305, 5.808], [0.83, 0.237, 11.131], [4.782, 6.404, 10.155], [7.134, 6.383, 6.68], [1.554, 10.525, 12.568], [3.78, 4.45, 5.553], [2.109, 9.531, 5.692], [1.842, 8.138, 6.534], [5.511, 2.351, 8.206], [10.033, 10.025, 16.037], [2.535, 3.349, 7.507], [4.111, 5.93, 6.204], [8.542, 5.222, 10.395], [6.579, 3.515, 7.984], [0.95, 9.134, 13.136], [0.288, 1.502, 10.305], [5.714, 5.933, 13.108], [10.21, 8.13, 12.797], [8.565, 8.298, 10.183], [4.159, 5.885, 7.828], [8.142, 3.76, 7.706], [2.794, 3.078, 9.076], [1.532, 2.912, 13.92], [3.813, 5.267, 10.883], [-0.043, 5.038, 12.604], [8.94, 2.442, 7.105], [2.239, 0.499, 6.39], [9.228, 8.556, 7.048], [8.087, 7.658, 6.278], [5.133, 6.892, 8.671], [8.111, 5.044, 6.681], [3.501, 2.99, 6.242], [4.367, 2.756, 9.275], [4.866, 2.257, 6.732], [9.876, 2.418, 11.317], [2.849, 6.98, 5.885], [7.426, 4.568, 11.37], [3.508, 9.333, 8.566], [3.264, 0.193, 7.672], [6.653, 6.576, 8.222], [2.259, 8.384, 8.103], [8.046, 6.757, 10.318], [6.686, 3.265, 13.225], [1.386, 1.402, 13.37], [4.201, 9.623, 11.585], [0.204, 7.961, 6.59], [2.74, 4.518, 9.938], [7.46, 1.598, 11.149], [4.825, 4.134, 11.495], [4.722, 8.293, 12.33], [6.784, 7.553, 15.421], [8.663, 4.085, 9.217], [6.674, 0.428, 10.335], [3.436, 9.445, 10.153], [10.01, 5.183, 11.056], [6.114, 4.548, 12.365], [1.63, 2.199, 9.711], [1.255, 4.093, 12.805], [9.102, 10.183, 6.796], [2.8, 1.732, 5.46], [9.939, 0.973, 9.024], [10.092, 8.951, 23.91], [1.352, 11.101, 20.73], [4.691, 9.251, 16.438], [6.592, 3.703, 23.912], [7.264, 10.392, 15.836], [1.345, 4.996, 24.284], [3.092, 2.228, 22.523], [4.794, 8.997, 20.398], [10.09, 10.202, 22.326], [3.092, 3.702, 23.91], [10.052, 10.334, 20.156], [10.036, 4.986, 20.252], [6.214, 11.135, 18.436], [6.544, 5.987, 16.473], [8.342, 2.557, 24.337], [3.092, 7.478, 22.525], [6.593, 7.478, 22.524], [8.34, 10.246, 24.284], [8.342, 6.365, 22.812], [1.338, 5.824, 20.762], [10.093, 7.48, 22.521], [1.341, 2.555, 24.335], [2.958, 9.945, 19.959], [7.087, 5.878, 18.484], [8.862, 7.874, 17.277], [8.541, 2.403, 18.796], [3.092, 8.952, 23.912], [4.842, 2.556, 24.336], [6.596, 8.404, 18.846], [2.496, 5.28, 18.35], [10.092, 2.229, 22.524], [8.292, 6.229, 20.676], [1.232, 7.232, 16.405], [4.843, 7.806, 24.336], [3.271, 7.83, 16.443], [6.591, 10.201, 22.328], [10.091, 4.953, 22.33], [1.28, 1.626, 17.059], [6.648, 4.69, 20.144], [8.28, 8.8, 15.531], [6.593, 8.95, 23.911], [3.796, 3.092, 17.331], [8.58, 2.985, 16.839], [4.838, 4.996, 24.285], [8.339, 4.998, 24.286], [9.663, 0.751, 18.431], [6.592, 2.228, 22.525], [3.479, 11.118, 18.589], [8.344, 7.805, 24.337], [4.842, 1.115, 22.812], [-0.056, 3.421, 19.041], [5.006, 0.983, 20.714], [3.092, 4.952, 22.327], [4.685, 2.213, 19.131], [6.559, 10.066, 20.158], [1.341, 1.116, 22.809], [4.811, 6.712, 17.341], [4.842, 6.366, 22.812], [4.841, 10.246, 24.285], [8.341, 1.117, 22.812], [6.592, 4.951, 22.329], [8.668, 1.425, 13.635], [3.107, 4.911, 20.197], [1.34, 10.246, 24.283], [2.613, 3.051, 19.655], [8.389, 3.711, 20.394], [3.092, 10.2, 22.327], [10.092, 3.702, 23.912], [1.748, 3.492, 17.88], [1.341, 6.366, 22.812], [1.341, 7.805, 24.337], [4.826, 6.252, 20.408], [9.971, 6.378, 18.804], [8.275, 7.413, 19.056], [8.747, 5.668, 15.902], [8.616, 8.879, 20.136], [0.342, 4.662, 16.78], [2.983, 3.242, 14.55], [5.709, 10.656, 16.64], [-0.22, 6.449, 16.963], [6.565, 3.132, 18.774], [9.482, 3.938, 15.682], [0.35, 2.951, 14.992], [5.152, 1.518, 15.565], [2.15, 9.638, 16.362], [0.805, 10.427, 17.161], [5.699, 4.458, 15.608], [9.234, 4.185, 13.373], [8.265, 0.956, 20.573], [8.974, 8.5, 13.727], [0.954, 9.486, 18.824], [8.33, 2.568, 12.483], [3.261, 6.119, 12.154], [4.886, 7.59, 19.088], [3.227, 8.236, 18.65], [3.759, 7.151, 14.593], [4.457, 3.132, 15.645], [4.854, 3.783, 20.437]]}, "run_times": ["melt and quench of 2 cells with the learned potential PET-MAD, 64 runs (170 atoms): 2,052 to 5,872 s each on 4 vCPUs (AMD EPYC, Intel Xeon).", "r²SCAN relaxation, 127 runs (170 atoms): 117 to 719 s each on 16 vCPUs (AMD EPYC, Intel Xeon).", "HSE06 single point, 4 runs (170 atoms): 478 to 1,026 s each on 16 vCPUs (AMD EPYC, Intel Xeon)."]}